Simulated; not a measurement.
{"series": "Capture at the (+2/+1) level of v_Si in 4H-SiC, alone and with a neighbouring defect", "what_changes": "the neighbour", "about": "These values are gathered from the members' own records, and the series may have further members that aren't given here. A pair of members is compared in the methods that have both. The methods disagree on it if two put it in opposite orders, each by more than any stated margin, and it's otherwise too close to tell if one is within that margin. Signs are counted likewise. A percentage is null where the mean size is within the margin. Agreement between methods doesn't show that they're right.", "quantities": [{"quantity": "the level above the valence band, in eV", "methods_and_checks": ["DFT, in supercells of 120 to 224 sites, with the screened hybrid HSE06, r²SCAN with 1/ε∞ of exact exchange (DD-r²SCAN), the middle-range hybrid HISS and plain r²SCAN. Each has its own band edges and its own curves, along the line between the two charges' minima. A small v is a vacancy. HSE06's levels passed their lab check, missing 55 measured ones, mostly in Si, Ge and GaN, by 0.13 eV on average (10% of the gap), while HISS's and r²SCAN's failed it. HSE06's differences within a host missed by 0.14 eV, nearly their own mean size, its only three in oxides were about 0.4 eV too shallow, and no gate oxide or silicon nitride was checked."], "members": [{"member": "F_C–v_Si", "note": "It lies on the hexagonal site of Si and the quasi-cubic site of C. Its own record has further notes.", "DD-r²SCAN": 0.95, "HISS": 1.24, "r²SCAN": 0.34}, {"member": "Cl_C–v_Si", "note": "It lies on the hexagonal site of Si and the quasi-cubic site of C. Its own record has further notes.", "HSE06": 0.84, "DD-r²SCAN": 1.07, "HISS": 1.32, "r²SCAN": 0.44}]}, {"quantity": "the mean of the two charges' relaxation energies, in eV", "methods_and_checks": ["DFT, in supercells of 120 to 224 sites, with the screened hybrid HSE06, r²SCAN with 1/ε∞ of exact exchange (DD-r²SCAN), the middle-range hybrid HISS and plain r²SCAN. Each has its own band edges and its own curves, along the line between the two charges' minima. A small v is a vacancy. These missed their lab check: 20 in HSE06, mostly in GaN, were too large by 0.17 eV on average (53% of their mean), as an offset and not a factor, though changes within a host were good to 28%."], "members": [{"member": "F_C–v_Si", "note": "It lies on the hexagonal site of Si and the quasi-cubic site of C. Its own record has further notes.", "HSE06": 0.27, "DD-r²SCAN": 0.28, "HISS": 0.3, "r²SCAN": 0.25}, {"member": "Cl_C–v_Si", "note": "It lies on the hexagonal site of Si and the quasi-cubic site of C. Its own record has further notes.", "HSE06": 0.28, "HISS": 0.41, "r²SCAN": 0.25}]}, {"quantity": "the classical barrier to capturing a hole, in eV, where the level is in the gap and the curves give one under 2.5", "methods_and_checks": ["DFT, in supercells of 120 to 224 sites, with the screened hybrid HSE06, r²SCAN with 1/ε∞ of exact exchange (DD-r²SCAN), the middle-range hybrid HISS and plain r²SCAN. Each has its own band edges and its own curves, along the line between the two charges' minima. A small v is a vacancy. These missed their lab check: half of 16 in HSE06 were 0.12 to 2.3 eV where the measured activation energy is under 0.09, so a high one doesn't show that the real capture is slow."], "members": [{"member": "F_C–v_Si", "note": "It lies on the hexagonal site of Si and the quasi-cubic site of C. Its own record has further notes.", "r²SCAN": 0.01}, {"member": "Cl_C–v_Si", "note": "It lies on the hexagonal site of Si and the quasi-cubic site of C. Its own record has further notes.", "r²SCAN": 0.03}]}]}